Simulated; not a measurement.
{"formula": "Rb2SiP4O13", "space_group": "P-1", "property": "electric field gradients and quadrupole couplings", "method": {"name": "r²SCAN", "program": "dft", "known_error": "In our tests on 74 crystals, 83 quadrupole couplings of various elements lay typically 10% from the measured ones, and within 25% four times in five, though small ones can be far off."}, "notes": ["The gradients are for atoms at rest. Vzz is the tensor's principal value of largest size. A coupling is the size of eQVzz/h, for the isotope's tabulated quadrupole moment Q (Stone, IAEA, INDC(NDS)-0833, 2021). A site's number counts its element's sites in the structure's order.", "The remaining notes are on the crystal's structure and ground state.", "The gap in r²SCAN is typically 20 to 30% too narrow, by our tests."], "caution": "Some of these results are doubtful; see the notes after them.", "structure": {"cell": {"a": 4.865, "b": 7.73, "c": 15.182, "alpha": 84.41, "beta": 83.92, "gamma": 81.97}, "sites": [["Rb", "2i", 0.172, 0.2464, 0.4884], ["Rb", "2i", 0.226, 0.1883, 0.9704], ["Si", "2i", 0.0469, 0.4343, 0.2412], ["P", "2i", 0.1745, 0.9108, 0.6924], ["P", "2i", 0.1826, 0.8131, 0.2118], ["P", "2i", 0.3945, 0.7188, 0.8501], ["P", "2i", 0.4851, 0.5839, 0.3368], ["O", "2i", 0.0141, 0.1016, 0.7081], ["O", "2i", 0.0408, 0.2166, 0.2899], ["O", "2i", 0.0536, 0.653, 0.1933], ["O", "2i", 0.2036, 0.4871, 0.6715], ["O", "2i", 0.2196, 0.5812, 0.8266], ["O", "2i", 0.2303, 0.937, 0.134], ["O", "2i", 0.2965, 0.3582, 0.1555], ["O", "2i", 0.3029, 0.7934, 0.936], ["O", "2i", 0.3138, 0.448, 0.3096], ["O", "2i", 0.3214, 0.922, 0.6027], ["O", "2i", 0.3721, 0.8739, 0.77], ["O", "2i", 0.3846, 0.6497, 0.424], ["O", "2i", 0.4584, 0.7433, 0.2578]], "relaxed_in": "r²SCAN", "starting_structure": "a measured one from the Crystallography Open Database"}, "values": {"sites": {"Rb1": {"Vzz_1e21_V_per_m2": 4.04, "asymmetry": 1.0, "isotope": "87Rb", "quadrupole_coupling_size_MHz": 13.0, "highest_NQR_line_MHz": 7.52}, "Rb2": {"Vzz_1e21_V_per_m2": 4.95, "asymmetry": 0.75, "Vzz_axis": "at 89° to its shortest bond (to O)", "isotope": "87Rb", "quadrupole_coupling_size_MHz": 16.0, "highest_NQR_line_MHz": 8.69}, "Si": {"Vzz_1e21_V_per_m2": 0.8, "asymmetry": 0.63}, "P1": {"Vzz_1e21_V_per_m2": -7.19, "asymmetry": 0.41}, "P2": {"Vzz_1e21_V_per_m2": -6.89, "asymmetry": 0.39}, "P3": {"Vzz_1e21_V_per_m2": 6.45, "asymmetry": 0.93}, "P4": {"Vzz_1e21_V_per_m2": 6.34, "asymmetry": 0.98}, "O1": {"Vzz_1e21_V_per_m2": 13.7, "asymmetry": 0.35, "isotope": "17O", "quadrupole_coupling_size_MHz": 8.47, "highest_NQR_line_MHz": 2.48}, "O2": {"Vzz_1e21_V_per_m2": 11.5, "asymmetry": 0.37, "isotope": "17O", "quadrupole_coupling_size_MHz": 7.13, "highest_NQR_line_MHz": 2.09}, "O3": {"Vzz_1e21_V_per_m2": 11.5, "asymmetry": 0.34, "isotope": "17O", "quadrupole_coupling_size_MHz": 7.12, "highest_NQR_line_MHz": 2.09}, "O4": {"Vzz_1e21_V_per_m2": 11.6, "asymmetry": 0.24, "isotope": "17O", "quadrupole_coupling_size_MHz": 7.17, "highest_NQR_line_MHz": 2.13}, "O5": {"Vzz_1e21_V_per_m2": 12.0, "asymmetry": 0.41, "isotope": "17O", "quadrupole_coupling_size_MHz": 7.41, "highest_NQR_line_MHz": 2.16}, "O6": {"Vzz_1e21_V_per_m2": 7.48, "asymmetry": 0.21, "isotope": "17O", "quadrupole_coupling_size_MHz": 4.63, "highest_NQR_line_MHz": 1.38}, "O7": {"Vzz_1e21_V_per_m2": 11.7, "asymmetry": 0.29, "isotope": "17O", "quadrupole_coupling_size_MHz": 7.26, "highest_NQR_line_MHz": 2.14}, "O8": {"Vzz_1e21_V_per_m2": 7.79, "asymmetry": 0.19, "isotope": "17O", "quadrupole_coupling_size_MHz": 4.82, "highest_NQR_line_MHz": 1.44}, "O9": {"Vzz_1e21_V_per_m2": 11.9, "asymmetry": 0.39, "isotope": "17O", "quadrupole_coupling_size_MHz": 7.36, "highest_NQR_line_MHz": 2.15}, "O10": {"Vzz_1e21_V_per_m2": 7.49, "asymmetry": 0.16, "isotope": "17O", "quadrupole_coupling_size_MHz": 4.64, "highest_NQR_line_MHz": 1.38}, "O11": {"Vzz_1e21_V_per_m2": 13.4, "asymmetry": 0.38, "isotope": "17O", "quadrupole_coupling_size_MHz": 8.31, "highest_NQR_line_MHz": 2.43}, "O12": {"Vzz_1e21_V_per_m2": 7.52, "asymmetry": 0.12, "isotope": "17O", "quadrupole_coupling_size_MHz": 4.66, "highest_NQR_line_MHz": 1.39}, "O13": {"Vzz_1e21_V_per_m2": 12.5, "asymmetry": 0.58, "isotope": "17O", "quadrupole_coupling_size_MHz": 7.77, "highest_NQR_line_MHz": 2.2}}}, "ground_state": {"method": "r²SCAN", "program": "dft", "energy_above_hull_meV_per_atom": 0, "magnetic_order": "none"}, "notes_on_the_results": {"notes": ["Where the asymmetry is near 1, Vzz's sign and axis say little."]}, "run_times": {"this_property": ["r²SCAN single point with electric field gradients (40 atoms, 80 k-points): 28 s on 16 vCPUs (AMD EPYC)."]}}